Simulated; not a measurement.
{"formula": "Cs2HgZnF6", "space_group": "Fm-3m", "property": "band gap", "method": {"name": "HSE06, without phonons or spin–orbit coupling, but for the values that name the coupling", "program": "dft", "known_error": "In our tests on 31 oxides and halides of Zn, Cd, Ga, In, Ge, Sn or Sb, HSE06's gap was nearly always narrower than the measured one, by 0.55 eV on average."}, "notes": ["The change that spin–orbit coupling makes to the gap is from HSE06 made self-consistent with it."], "values": {"band_gap_eV": 3.76, "gap_type": "direct", "valence_top_at": "Γ", "conduction_bottom_at": "Γ", "least_direct_gap_eV": 3.76, "band_gap_with_spin_orbit_eV": 3.71, "least_direct_gap_with_spin_orbit_eV": 3.71}, "structure": {"cell": {"a": 8.771}, "sites": [["Cs", "8c", 0.25, 0.25, 0.25], ["Hg", "4a", 0, 0, 0], ["Zn", "4b", 0.5, 0.5, 0.5], ["F", "24e", 0.2659, 0, 0]], "relaxed_in": "r²SCAN", "starting_structure": "a calculated one from the Alexandria database"}, "ground_state": {"method": "r²SCAN", "program": "dft", "energy_above_hull_meV_per_atom": 0, "band_gap_eV": 2.33, "band_gap_with_spin_orbit_eV": 2.28, "magnetic_order": "none"}, "run_times": {"this_property": ["HSE06 single point, 2 runs (10 atoms): 5 s (3×3×3 k-mesh) and 9 s (4×4×4 k-mesh) on 16 vCPUs (AMD EPYC).", "HSE06+SOC single point (10 atoms, 3×3×3 k-mesh): 20 s on 16 vCPUs (AMD EPYC).", "Together these used 9.1 vCPU-minutes."]}}